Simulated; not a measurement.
{"formula": "Zr3RuB7", "space_group": "Cmcm", "property": "Mössbauer parameters", "of": {"nucleus": "99Ru"}, "method": {"name": "r²SCAN", "program": "dft", "known_error": "In our tests its isomer shifts missed 11 measured ones by 0.06 mm/s on average, of a range of 1.9."}, "notes": ["The parameters are for atoms at rest. Velocities are for the γ ray of 89.4 keV. The coupling is eQVzz, for the excited level's tabulated quadrupole moment Q of +231 mb (Stone, IAEA, INDC(NDS)-0833, 2021).", "The isomer shift is against Ru metal, from the density at the nucleus by a straight line that is fitted to the measured shifts of 11 sites. Four of those are complex ions, which we calculated in salts of our own choice. We haven't compared this nucleus's calculated couplings with measured ones."], "values": {"sites": {"Ru": {"isomer_shift_mm_per_s": -0.21, "quadrupole_coupling_mm_per_s": -0.14, "Vzz_1e21_V_per_m2": -1.83, "asymmetry": 0.28, "Vzz_axis": "along c"}}}, "structure": {"cell": {"a": 3.353, "b": 14.951, "c": 9.087}, "sites": [["Zr", "4c", 0, 0.2479, 0.25], ["Zr", "8f", 0, 0.1068, 0.5552], ["Ru", "4c", 0, 0.0502, 0.25], ["B", "4c", 0, 0.4423, 0.25], ["B", "8f", 0, 0.2734, 0.533], ["B", "8f", 0, 0.3665, 0.6507], ["B", "8f", 0, 0.4837, 0.5922]], "relaxed_in": "r²SCAN", "starting_structure": "a calculated one from the Alexandria database"}, "ground_state": {"method": "r²SCAN", "program": "dft", "energy_above_hull_meV_per_atom": 72, "magnetic_order": "none"}, "notes_on_the_results": {"notes": ["By Löwdin's projections, Ru's d orbitals hold 7.08 electrons, and dxy + dx²−y² − (dxz + dyz)/2 − dz² is −0.06, with z along the axis of Vzz. These counts move charge from anions to cations, so they compare only between sites with like neighbours, and to about 0.03 electron. A positive imbalance makes Vzz more positive, but uneven p orbitals, which aren't counted, often outweigh it."]}, "run_times": {"this_property": ["r²SCAN single point with electric field gradients, 2 runs (22 atoms): 9 s (450 k-points) and 13 s (900 k-points) on 16 vCPUs (AMD EPYC).", "r²SCAN single point (22 atoms, 450 k-points): 25 s on 16 vCPUs (Intel Xeon).", "Together these used 13 vCPU-minutes."]}}